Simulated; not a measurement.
{"what": "Modifying a surface, as before an etch: added Cl, on bare RuAl(110)", "coverage": "4 Cl atoms in the cell, which is 4.0 per nm², or 1/2 for each (1×1) cell of the unreconstructed face", "series": "The coverage changes, through 1, 4, 8, 12 and 16 in the cell.", "method": "Plane-wave PAW DFT in our DFT code, with a smooth cutoff centred on 570 eV, a Γ-centred 3×3 mesh, a dipole correction, and Gaussian smearing of 0.2 eV, extrapolated to zero. Slabs and gases were relaxed in r²SCAN+rVV10. RPBE and rev-vdW-DF2 are single points on the r²SCAN+rVV10 structures and lattice, and of those only rev-vdW-DF2 has dispersion. The cell keeps the untreated lattice, so a modified layer can be strained. Energies have no zero-point, thermal or spin–orbit terms, and none is a barrier. Each slab's energy had a search for lower electronic states, spin-polarised ones included. Each gas is the lowest of a few shapes, in each functional's own lowest spin, which needn't be the measured ground state.", "starting_surface": "Al₃₂Ru₃₂, over 100.2 Å². The slab was cut from the bulk crystal, with 4 atomic layers. The lowest 2 are held at the bulk's places. In r²SCAN+rVV10 this slab is slightly lower with weak magnetic moments, which may be an artefact of the functional.", "search": "Basin hopping with short anneals, on the learned potentials PET-MAD-XS and PET-MAD-S (1.6), which have no spin, tried 9,432 structures, with the added atoms on the surface, in its bonds and beneath it. The lowest structures with other added elements were also tried here, first on a learned potential. The surface's own atoms could move, but none was added or lost. A structure didn't count if a molecule had come off, if two like added atoms had bonded, if one lay among the held atoms, or if it stood over 6 Å above the starting top. DFT calculated 16 of them and relaxed 4, with PET-MAD-S choosing the optimiser's steps. The lowest in this cell needn't be the real surface's form, nor one that it can reach.", "known_errors": "This kind's check against measurements passed for structures, and missed for energies and levels. In r²SCAN+rVV10, 25 bond lengths of adatoms on metals, Si and Ge were off by a mean 1.3% (0.03 Å), and the commonest site was right in all 30 layers, though for I on Ni(100) the lowest structure was a rebuilt one, and not the measured overlayer. It overbound H, O, Cl and I on metals by a mean 12% of the bond to the free atom (0.41 eV in 14 cases, against a mark of 8%), and by 28% in the four with a halogen. On those 14, rev-vdW-DF2 erred by 12% and RPBE by 5%. They take the lowest calculated coverage, which can be below the measured one. In r²SCAN+rVV10, eight changes of a work function, ionisation energy or electron affinity were off by a mean 38% (0.51 eV, against a mark of 25%), and 11 of 12 measured signs were right. The largest error was 87% (2.6 eV), for O on diamond, where the search found a rebuilt layer that the real surface needn't have. Against nine measured enthalpies of reactions among main-group gases, the bare electronic energies were off by a mean 2% (0.16 eV) in r²SCAN+rVV10, 8% in RPBE, 5% in rev-vdW-DF2 and 2% in HSE06. Against four of tungsten's fluorides, which also lack spin–orbit coupling, r²SCAN+rVV10 overbound by a mean 7% (0.9 eV). Removal energies haven't been checked against measurements, and aren't etch rates. They can jump by several eV between coverages, with how well the hole heals. Of about 1,600 whose remaining atoms another calculation also reached, a fifth were over 10% lower with the rest in its lowest known form. RPBE's removal energies can be far below the others'. In one test each on Si, TiN and HfO₂, relaxing the slabs in RPBE at its own volume raised them by 1, 5 and 19% (up to 0.65 eV), which closed under a fifth of that difference. A second search, twice as hard and from another seed, ended over 0.05 eV a cell above or below the first in 3 of 78 plain overlayers, and in 33 of 76 rebuilt layers. Those 33 differed by a median 3% of the mean reaction energy (0.04 eV), and four by over 10%. On the same structures and one k-point, VASP differed from our DFT code by a mean 0.7% in both 173 reaction energies (0.01 eV) and 100 removal energies (0.03 eV).", "doubts": ["Some of these results are doubtful; see the notes after them."], "lowest_structure_in_r²SCAN+rVV10": "The added atoms lie on the surface, and break none of its back bonds.", "reaction_energies_eV (negative is downhill)": [{"reaction": "1/2 Cl₂(g) → Cl(surface)", "mean_from_the_starting_surface": {"r²SCAN+rVV10": -2.56, "RPBE": -1.8, "rev-vdW-DF2": -2.27}, "methods_on_its_sign": "they agree", "mean_from_1_to_4_in_the_cell": {"r²SCAN+rVV10": -2.58, "RPBE": -1.8, "rev-vdW-DF2": -2.27}}, {"reaction": "Cl(g) → Cl(surface)", "mean_from_the_starting_surface": {"r²SCAN+rVV10": -3.87, "RPBE": -3.1, "rev-vdW-DF2": -3.69}, "methods_on_its_sign": "they agree"}, {"reaction": "HCl(g) → Cl(surface) + 1/2 H₂(g)", "mean_from_the_starting_surface": {"r²SCAN+rVV10": -1.6, "RPBE": -0.9, "rev-vdW-DF2": -1.41}, "methods_on_its_sign": "they agree"}], "taking_off_an_atom": {"about": "The energy to take one atom of the surface into the gas, alone or with ligands from within 5 Å. PET-MAD-S ranked up to 12 unlike atoms that have enough within that reach, mostly with only their own and the nearest others, and DFT relaxed what the easiest of those left behind. That had no further search, so each value is an upper bound on its reaction's energy in this cell. A lone atom was taken from a modified site. Bonds and moves are net changes, since a like atom can drop into the hole. Only these products were tried.", "from_this_surface": [{"leaves_as": "Ru(g)", "its_unpaired_electrons_in_r²SCAN+rVV10": 4, "energy_eV": {"r²SCAN+rVV10": 7.09, "RPBE": 6.28, "rev-vdW-DF2": 7.38}, "methods_on_the_sign": "they agree", "bonds_cut": {"Al–Ru": 6, "Ru–Cl": 1}, "atoms_tried": 1, "largest_move_of_the_rest_Å": 0.15, "doubts": ["Some of these results are doubtful; see the notes after them."], "notes_on_the_results": {"doubts": ["It's magnetic in r²SCAN+rVV10 (5.8 μB over all atoms) but hardly or not at all in RPBE, so that may be r²SCAN's known excess of magnetism."]}}, {"leaves_as": "AlCl₃(g)", "its_unpaired_electrons_in_r²SCAN+rVV10": 0, "energy_eV": {"r²SCAN+rVV10": 4.82, "RPBE": 2.84, "rev-vdW-DF2": 4.52}, "methods_on_the_sign": "they agree", "bonds_cut": {"Ru–Cl": 6, "Al–Cl": 3, "Al–Ru": 6}, "its_ligands": "It had none of its 3 ligands, and took 3 from other atoms.", "atoms_tried": 2, "largest_move_of_the_rest_Å": 0.21, "doubts": ["Some of these results are doubtful; see the notes after them."], "notes_on_the_results": {"doubts": ["It's magnetic in r²SCAN+rVV10 (10.4 μB over all atoms) but hardly or not at all in RPBE, so that may be r²SCAN's known excess of magnetism.", "In RPBE the program warned of: unconfirmed state."]}}], "from_the_starting_surface": [{"leaves_as": "Ru(g)", "its_unpaired_electrons_in_r²SCAN+rVV10": 4, "energy_eV": {"r²SCAN+rVV10": 7.37, "RPBE": 6.73, "rev-vdW-DF2": 7.73}, "methods_on_the_sign": "they agree", "bonds_cut": {"Al–Ru": 6}, "atoms_tried": 1, "largest_move_of_the_rest_Å": 0.07, "doubts": ["Some of these results are doubtful; see the notes after them."], "notes_on_the_results": {"doubts": ["It's magnetic in r²SCAN+rVV10 (4.3 μB over all atoms) but hardly or not at all in RPBE, so that may be r²SCAN's known excess of magnetism."]}}]}, "the_modified_layer": {"about": "All in r²SCAN+rVV10, as means over each group. For the surface's own atoms, two numbers are the values before and after the modification. Bonds are judged by distance. A back bond joins two of the starting surface's atoms, other than H and terminal groups, and counts as broken once it's 25% longer or another atom has gone into it. ICOHP (more negative for a stronger covalent bond, and not a bond energy) and the bond order ICOBI come from our DFT code's own, still provisional projection, and compare only between bonds of the same elements. Bader's charges are left out where their basins are in doubt. Löwdin's depend on the projection, and show only trends.", "added_atoms": [{"atoms": "4 Cl, bonded to 1 Al and 2 Ru", "height_over_those_Å": 1.87, "Bader_charge_e": -0.67, "Löwdin_charge_e": -0.13, "Cl–Ru": {"length_Å": 2.509, "ICOHP_eV": -1.58, "ICOBI": 0.25}, "Cl–Al": {"length_Å": 2.365, "ICOHP_eV": -4.16, "ICOBI": 0.49}}], "lowest_and_highest_added_atom_over_the_starting_top_Å": [1.89, 1.89], "mean_distance_to_the_nearest_like_added_atom_Å": {"Cl": 3.92}, "the_surface's_atoms": [{"atoms": "4 Al, bonded to 1 Cl of the added atoms", "rise_Å": 0.0, "Bader_charge_e": [1.72, 2.0], "change_of_Löwdin_charge_e": 0.14, "back_bonds_an_atom": {"before": 6.0, "kept": 6.0}, "kept_back_bonds": {"to": "Ru", "length_Å": [2.574, 2.596], "ICOHP_eV": [-1.89, -1.72], "ICOBI": [0.346, 0.294]}}, {"atoms": "8 Ru, bonded to 1 Cl of the added atoms", "rise_Å": 0.03, "Bader_charge_e": [-1.83, -1.58], "change_of_Löwdin_charge_e": 0.05, "size_of_the_Hirshfeld_moment_μB": [0.3, 0.43], "back_bonds_an_atom": {"before": 6.0, "kept": 6.0}, "kept_back_bonds": {"to": "Al", "length_Å": [2.577, 2.59], "ICOHP_eV": [-1.94, -1.83], "ICOBI": [0.367, 0.33]}}], "broken_back_bonds_in_the_cell": 0, "the_cell's_net_and_summed_absolute_moments_μB": {"before": [0.01, 6.2], "after": [-1.45, 7.2]}}, "levels_eV": {"work_function_before_and_after": {"r²SCAN+rVV10": [4.83, 5.02], "RPBE": [4.58, 4.79], "rev-vdW-DF2": [4.93, 5.09]}, "its_change": {"r²SCAN+rVV10": 0.19, "RPBE": 0.21, "rev-vdW-DF2": 0.16}}, "other_structures": {"others_that_r²SCAN+rVV10_relaxed_to_within_0.01_to_0.2_eV_a_cell": 2, "some_with_other_sites_or_bonds (which needn't be the next lowest)": [{"r²SCAN+rVV10_energy_above_this_one_eV_a_cell": 1.24, "added_atoms": "1 Cl bonded to 1 Al; 1 Cl bonded to 1 Al and 1 Ru; 1 Cl bonded to 1 Al and 2 Ru; 1 Cl bonded to 2 Ru. Broken bonds of the surface's own: 6. New ones: 5."}]}, "structure": {"about": "Relaxed in r²SCAN+rVV10, in Cartesian Å, and without its 32 deepest atoms.", "cell": [[11.907, 0.0, 0.0], [-5.954, 8.42, 0.0], [0.0, 0.0, 26.0]], "added": ["Cl 7.44 5.04 10.19", "Cl 1.49 5.04 10.19", "Cl 4.46 7.59 10.18", "Cl -1.49 7.59 10.18"], "others": ["Ru 6.00 4.16 8.33", "Ru 0.05 4.16 8.33", "Ru 2.93 4.16 8.33", "Ru 5.90 0.05 8.33", "Ru 8.98 0.05 8.33", "Ru 8.88 4.16 8.33", "Ru 11.86 0.05 8.33", "Ru 3.03 0.05 8.33", "Al 4.47 6.19 8.28", "Al -1.49 6.19 8.28", "Al -4.47 6.44 8.28", "Al 1.49 6.44 8.28", "Al -1.49 2.19 8.23", "Al 4.47 2.19 8.23", "Al 7.44 2.02 8.23", "Al 1.49 2.02 8.23", "Ru 0.00 6.31 6.22", "Ru 5.95 6.31 6.22", "Ru -2.98 6.31 6.22", "Ru 2.98 6.31 6.22", "Al 7.44 4.20 6.19", "Al 10.42 0.01 6.19", "Al 1.49 4.20 6.19", "Al 4.47 0.01 6.19", "Ru 2.98 2.10 6.19", "Ru 5.95 2.10 6.19", "Ru 8.93 2.10 6.19", "Ru 0.00 2.10 6.19", "Al -1.49 4.20 6.19", "Al 4.47 4.20 6.19", "Al 7.44 0.01 6.18", "Al 1.49 0.01 6.18"]}, "notes_on_the_results": {"doubts": ["It's magnetic in r²SCAN+rVV10 (7.2 μB over all atoms) but hardly or not at all in RPBE, so that may be r²SCAN's known excess of magnetism.", "Of the starting surface: It's magnetic in r²SCAN+rVV10 (6.2 μB over all atoms) but hardly or not at all in RPBE, so that may be r²SCAN's known excess of magnetism."]}, "run_times": ["r²SCAN+rVV10 relaxation of the starting surface in our DFT code, with other functionals' single points (64 atoms): 1,956 s on 16 vCPUs (AMD EPYC).", "r²SCAN+rVV10 relaxations of a gas in our DFT code, with other functionals' single points, 6 runs (1 to 4 atoms): 29 to 407 s each on 8 vCPUs (AMD EPYC).", "relaxations with the treatment undone, on the learned potential PET-MAD-S (1.6): 16 s on 32 vCPUs (AMD EPYC 9755).", "r²SCAN+rVV10 relaxations of the surfaces that products leave behind, in our DFT code, with other functionals' single points, 2 runs (63 to 64 atoms): 566 to 3,271 s each on 32 vCPUs (AMD EPYC, Intel Xeon).", "basin hopping on the learned potentials PET-MAD-XS and PET-MAD-S (1.6), 2 runs (68 atoms): 451 to 721 s each on 16 vCPUs (AMD EPYC, Intel Xeon).", "r²SCAN+rVV10 relaxations of a coverage's candidates in our DFT code, with other functionals' single points (68 atoms): 3,893 s on 32 vCPUs (AMD EPYC).", "relaxations with a learned potential, and not DFT (68 atoms): 1 s on one shared H100."]}